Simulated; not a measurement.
{"material": "amorphous Al₀.₉Ta₀.₁O₁.₆ on GaN", "family": "amorphous insulators on GaN and silicon carbide", "design": {"channel": "GaN", "host": "Al", "guest": "Ta", "share": 0.1, "nitrogen": 0}, "what": "one periodic stack of amorphous Al₀.₉Ta₀.₁O₁.₆ and GaN(0001), with two interfaces", "formula": "Al43Ga120Ta5H18N120O86", "method": "Quenched from the melt with the learned potential PET-MAD, and partly relaxed in r²SCAN with the channel's inner planes held. The barriers use this stack's line-up, HSE06 edges for the channel, and dielectric-dependent PBE0 edges for the vibrating glass. The channel is two mirrored halves, whose backs are capped with hydrogen and face each other across a gap.", "check_against_measurements": {"summary": "Barriers for holes were compared with 18 photoemission values from three groups, mostly of simple oxides on GaN. A change of insulator within one group's values was 0.63 eV off, against 1.03 eV for predicting no change, but among the metal oxides alone it was hardly better than predicting no change. Barriers for electrons failed the same check (1.6 eV off, no better than no change), and oxynitrides, the interface's own dipole and the other properties are unchecked.", "properties": {"barrier for holes": {"bar": "missed, with an error in a change of 0.63 eV, where 0.5 was allowed and predicting no change gives 1.03", "least_change_taken_as_resolved": "0.65 eV"}}, "failed": {"barrier for electrons": "an error in a change of 1.63 eV, against a bar of 0.50 and 1.60 for predicting no change"}}, "known_limit": "Against 12 measured cases on GaN and SiC, ten of this method's conduction edges were within about 0.8 eV, as often high as low. MgO's was about 3 eV too low, and that of an oxide of Al and Ti 1.5 eV too high. So a change in the barrier for electrons between insulators was no better than predicting none.", "caveats": ["By our own rule, a cell is partly crystallised if its cations' strongest Bragg peak is over half a perfect crystal's. Glassy ones have 0.15 to 0.4 of it, and some lie between.", "The hybrid's gaps of these glasses can miss those of real films by about 2 eV either way. Silica's is 9.9 eV against a measured 8.9 (Afanas'ev and Stesmans, 2000), and MgO's barriers on GaN are 2.3 eV for holes and 0.1 for electrons, against a measured 1.2 and 2.8 (Supardan and colleagues, 2019)."], "against_photoemission": "This very pair wasn't compared. In the check's Al₂O₃ on GaN, the insulator's conduction edge over the channel's valence edge is 0.13 eV above the median of 3 series of measurements (whose values span 0.8 eV), and the barrier for holes is within 0.1 eV of the median of 2 series of measurements (whose values span 0.8 eV). This design may miss by another amount.", "quench_ps": 13.8, "partly_crystallised": false, "strongest_bragg_peak_of_the_cations": 0.197, "barriers_ev": {"electrons": 2.358, "holes": 1.644}, "r2scan_gap_at_one_k_point_ev": 2.013, "largest_force_left_ev_angstrom": 0.09, "structure_from_learned_potential": {"lattice_angstrom": [[9.567, 5.524, 0.0], [-9.567, 5.524, 0.0], [0.0, 0.0, 45.386]], "sites_fractional": [["Ga", 0.0011, 0.5092, 0.6184], ["Ga", 0.1731, 0.834, 0.6169], ["Ga", 0.999, 0.9996, 0.617], ["Ga", 0.1702, 0.3348, 0.6181], ["Ga", 0.3413, 0.675, 0.6207], ["Ga", 0.332, 0.1669, 0.6146], ["Ga", 0.5029, 0.5019, 0.6176], ["Ga", 0.6677, 0.8392, 0.6207], ["Ga", 0.5046, 0.0068, 0.6175], ["Ga", 0.6687, 0.3357, 0.6166], ["Ga", 0.8297, 0.662, 0.6213], ["Ga", 0.8374, 0.1665, 0.6181], ["N", 0.1738, 0.6672, 0.6037], ["N", 0.3372, 0.0033, 0.6024], ["N", 0.1646, 0.1671, 0.6028], ["N", 0.3369, 0.5061, 0.6053], ["N", 0.5011, 0.8383, 0.6047], ["N", 0.5012, 0.3341, 0.6028], ["N", 0.6693, 0.6714, 0.6056], ["N", 0.8326, 0.9995, 0.6033], ["N", 0.6713, 0.1702, 0.6035], ["N", 0.8337, 0.5025, 0.6035], ["N", 0.9999, 0.8294, 0.6061], ["N", 0.0041, 0.3397, 0.6057], ["Ga", 0.1683, 0.6664, 0.5611], ["Ga", 0.3342, 0.0001, 0.5602], ["Ga", 0.1658, 0.1666, 0.5603], ["Ga", 0.334, 0.5016, 0.5616], ["Ga", 0.4999, 0.8335, 0.5615], ["Ga", 0.5006, 0.3337, 0.5603], ["Ga", 0.6679, 0.6681, 0.562], ["Ga", 0.8324, 0.9995, 0.561], ["Ga", 0.6673, 0.167, 0.5608], ["Ga", 0.8337, 0.501, 0.5609], ["Ga", 0.9994, 0.8319, 0.5619], ["Ga", 0.0005, 0.3344, 0.5618], ["N", 0.0, 0.5, 0.5469], ["N", 0.1667, 0.8333, 0.5469], ["N", 0.0, 0.0, 0.5469], ["N", 0.1667, 0.3333, 0.5469], ["N", 0.3333, 0.6667, 0.5469], ["N", 0.3333, 0.1667, 0.5469], ["N", 0.5, 0.5, 0.5469], ["N", 0.6667, 0.8333, 0.5469], ["N", 0.5, 0.0, 0.5469], ["N", 0.6667, 0.3333, 0.5469], ["N", 0.8333, 0.6667, 0.5469], ["N", 0.8333, 0.1667, 0.5469], ["Ga", 0.0, 0.5, 0.5037], ["Ga", 0.1667, 0.8333, 0.5037], ["Ga", 0.0, 0.0, 0.5037], ["Ga", 0.1667, 0.3333, 0.5037], ["Ga", 0.3333, 0.6667, 0.5037], ["Ga", 0.3333, 0.1667, 0.5037], ["Ga", 0.5, 0.5, 0.5037], ["Ga", 0.6667, 0.8333, 0.5037], ["Ga", 0.5, 0.0, 0.5037], ["Ga", 0.6667, 0.3333, 0.5037], ["Ga", 0.8333, 0.6667, 0.5037], ["Ga", 0.8333, 0.1667, 0.5037], ["N", 0.1667, 0.6667, 0.4896], ["N", 0.3333, 1.0, 0.4896], ["N", 0.1667, 0.1667, 0.4896], ["N", 0.3333, 0.5, 0.4896], ["N", 0.5, 0.8333, 0.4896], ["N", 0.5, 0.3333, 0.4896], ["N", 0.6667, 0.6667, 0.4896], ["N", 0.8333, 1.0, 0.4896], ["N", 0.6667, 0.1667, 0.4896], ["N", 0.8333, 0.5, 0.4896], ["N", 0.0, 0.8333, 0.4896], ["N", 1.0, 0.3333, 0.4896], ["Ga", 0.1667, 0.6667, 0.4465], ["Ga", 0.3333, 1.0, 0.4465], ["Ga", 0.1667, 0.1667, 0.4465], ["Ga", 0.3333, 0.5, 0.4465], ["Ga", 0.5, 0.8333, 0.4465], ["Ga", 0.5, 0.3333, 0.4465], ["Ga", 0.6667, 0.6667, 0.4465], ["Ga", 0.8333, 1.0, 0.4465], ["Ga", 0.6667, 0.1667, 0.4465], ["Ga", 0.8333, 0.5, 0.4465], ["Ga", 0.0, 0.8333, 0.4465], ["Ga", 1.0, 0.3333, 0.4465], ["N", 0.0, 0.5, 0.4324], ["N", 0.1667, 0.8333, 0.4324], ["N", 0.0, 0.0, 0.4324], ["N", 0.1667, 0.3333, 0.4324], ["N", 0.3333, 0.6667, 0.4324], ["N", 0.3333, 0.1667, 0.4324], ["N", 0.5, 0.5, 0.4324], ["N", 0.6667, 0.8333, 0.4324], ["N", 0.5, 0.0, 0.4324], ["N", 0.6667, 0.3333, 0.4324], ["N", 0.8333, 0.6667, 0.4324], ["N", 0.8333, 0.1667, 0.4324], ["Ga", 0.0, 0.5, 0.3893], ["Ga", 0.1667, 0.8333, 0.3893], ["Ga", 0.0, 0.0, 0.3893], ["Ga", 0.1667, 0.3333, 0.3893], ["Ga", 0.3333, 0.6667, 0.3893], ["Ga", 0.3333, 0.1667, 0.3893], ["Ga", 0.5, 0.5, 0.3893], ["Ga", 0.6667, 0.8333, 0.3893], ["Ga", 0.5, 0.0, 0.3893], ["Ga", 0.6667, 0.3333, 0.3893], ["Ga", 0.8333, 0.6667, 0.3893], ["Ga", 0.8333, 0.1667, 0.3893], ["N", 0.1667, 0.6667, 0.3752], ["N", 0.3333, 1.0, 0.3752], ["N", 0.1667, 0.1667, 0.3752], ["N", 0.3333, 0.5, 0.3752], ["N", 0.5, 0.8333, 0.3752], ["N", 0.5, 0.3333, 0.3752], ["N", 0.6667, 0.6667, 0.3752], ["N", 0.8333, 1.0, 0.3752], ["N", 0.6667, 0.1667, 0.3752], ["N", 0.8333, 0.5, 0.3752], ["N", 0.0, 0.8333, 0.3752], ["N", 1.0, 0.3333, 0.3752], ["H", 0.3333, 1.0, 0.3527], ["H", 0.1667, 0.1667, 0.3527], ["H", 0.3333, 0.5, 0.3527], ["H", 0.5, 0.8333, 0.3527], ["H", 0.6667, 0.6667, 0.3527], ["H", 0.6667, 0.1667, 0.3527], ["H", 0.8333, 0.5, 0.3527], ["H", 0.0, 0.8333, 0.3527], ["H", 1.0, 0.3333, 0.3527], ["Ga", 0.0022, 0.4997, 0.9987], ["Ga", 0.168, 0.8328, 0.0016], ["Ga", 0.996, 0.9998, 0.9992], ["Ga", 0.1576, 0.3275, 0.0013], ["Ga", 0.3304, 0.6615, 0.0005], ["Ga", 0.3315, 0.1633, 0.9987], ["Ga", 0.5098, 0.4993, 0.9968], ["Ga", 0.6675, 0.8292, 0.9991], ["Ga", 0.5001, 0.9979, 0.0052], ["Ga", 0.6653, 0.3263, 0.0003], ["Ga", 0.8394, 0.6689, 0.0002], ["Ga", 0.8316, 0.1696, 0.0041], ["N", 0.1665, 0.6645, 0.0149], ["N", 0.3334, 0.0025, 0.0157], ["N", 0.1652, 0.1636, 0.0128], ["N", 0.3364, 0.493, 0.0125], ["N", 0.5, 0.8269, 0.0139], ["N", 0.498, 0.3304, 0.0125], ["N", 0.6693, 0.664, 0.0139], ["N", 0.8302, 0.9983, 0.0144], ["N", 0.6651, 0.1658, 0.017], ["N", 0.833, 0.4979, 0.0128], ["N", 0.0017, 0.8375, 0.0146], ["N", 0.9982, 0.3363, 0.0163], ["Ga", 0.1665, 0.666, 0.0574], ["Ga", 0.3326, 0.0008, 0.058], ["Ga", 0.1666, 0.1658, 0.0568], ["Ga", 0.3346, 0.4988, 0.0564], ["Ga", 0.5003, 0.8314, 0.0574], ["Ga", 0.4994, 0.3333, 0.0564], ["Ga", 0.6668, 0.6658, 0.0568], ["Ga", 0.8328, 0.9989, 0.0573], ["Ga", 0.6669, 0.1675, 0.0589], ["Ga", 0.8339, 0.4999, 0.0565], ["Ga", 0.0002, 0.8342, 0.0573], ["Ga", 0.0002, 0.3349, 0.0583], ["N", 0.0, 0.5, 0.0713], ["N", 0.1667, 0.8333, 0.0713], ["N", 0.0, 0.0, 0.0713], ["N", 0.1667, 0.3333, 0.0713], ["N", 0.3333, 0.6667, 0.0713], ["N", 0.3333, 0.1667, 0.0713], ["N", 0.5, 0.5, 0.0713], ["N", 0.6667, 0.8333, 0.0713], ["N", 0.5, 0.0, 0.0713], ["N", 0.6667, 0.3333, 0.0713], ["N", 0.8333, 0.6667, 0.0713], ["N", 0.8333, 0.1667, 0.0713], ["Ga", 0.0, 0.5, 0.1144], ["Ga", 0.1667, 0.8333, 0.1144], ["Ga", 0.0, 0.0, 0.1144], ["Ga", 0.1667, 0.3333, 0.1144], ["Ga", 0.3333, 0.6667, 0.1144], ["Ga", 0.3333, 0.1667, 0.1144], ["Ga", 0.5, 0.5, 0.1144], ["Ga", 0.6667, 0.8333, 0.1144], ["Ga", 0.5, 0.0, 0.1144], ["Ga", 0.6667, 0.3333, 0.1144], ["Ga", 0.8333, 0.6667, 0.1144], ["Ga", 0.8333, 0.1667, 0.1144], ["N", 0.1667, 0.6667, 0.1286], ["N", 0.3333, 1.0, 0.1286], ["N", 0.1667, 0.1667, 0.1286], ["N", 0.3333, 0.5, 0.1286], ["N", 0.5, 0.8333, 0.1286], ["N", 0.5, 0.3333, 0.1286], ["N", 0.6667, 0.6667, 0.1286], ["N", 0.8333, 1.0, 0.1286], ["N", 0.6667, 0.1667, 0.1286], ["N", 0.8333, 0.5, 0.1286], ["N", 0.0, 0.8333, 0.1286], ["N", 1.0, 0.3333, 0.1286], ["Ga", 0.1667, 0.6667, 0.1717], ["Ga", 0.3333, 1.0, 0.1717], ["Ga", 0.1667, 0.1667, 0.1717], ["Ga", 0.3333, 0.5, 0.1717], ["Ga", 0.5, 0.8333, 0.1717], ["Ga", 0.5, 0.3333, 0.1717], ["Ga", 0.6667, 0.6667, 0.1717], ["Ga", 0.8333, 1.0, 0.1717], ["Ga", 0.6667, 0.1667, 0.1717], ["Ga", 0.8333, 0.5, 0.1717], ["Ga", 0.0, 0.8333, 0.1717], ["Ga", 1.0, 0.3333, 0.1717], ["N", 0.0, 0.5, 0.1858], ["N", 0.1667, 0.8333, 0.1858], ["N", 0.0, 0.0, 0.1858], ["N", 0.1667, 0.3333, 0.1858], ["N", 0.3333, 0.6667, 0.1858], ["N", 0.3333, 0.1667, 0.1858], ["N", 0.5, 0.5, 0.1858], ["N", 0.6667, 0.8333, 0.1858], ["N", 0.5, 0.0, 0.1858], ["N", 0.6667, 0.3333, 0.1858], ["N", 0.8333, 0.6667, 0.1858], ["N", 0.8333, 0.1667, 0.1858], ["Ga", 0.0, 0.5, 0.2289], ["Ga", 0.1667, 0.8333, 0.2289], ["Ga", 0.0, 0.0, 0.2289], ["Ga", 0.1667, 0.3333, 0.2289], ["Ga", 0.3333, 0.6667, 0.2289], ["Ga", 0.3333, 0.1667, 0.2289], ["Ga", 0.5, 0.5, 0.2289], ["Ga", 0.6667, 0.8333, 0.2289], ["Ga", 0.5, 0.0, 0.2289], ["Ga", 0.6667, 0.3333, 0.2289], ["Ga", 0.8333, 0.6667, 0.2289], ["Ga", 0.8333, 0.1667, 0.2289], ["N", 0.1667, 0.6667, 0.243], ["N", 0.3333, 1.0, 0.243], ["N", 0.1667, 0.1667, 0.243], ["N", 0.3333, 0.5, 0.243], ["N", 0.5, 0.8333, 0.243], ["N", 0.5, 0.3333, 0.243], ["N", 0.6667, 0.6667, 0.243], ["N", 0.8333, 1.0, 0.243], ["N", 0.6667, 0.1667, 0.243], ["N", 0.8333, 0.5, 0.243], ["N", 0.0, 0.8333, 0.243], ["N", 1.0, 0.3333, 0.243], ["H", 0.3333, 1.0, 0.2655], ["H", 0.1667, 0.1667, 0.2655], ["H", 0.3333, 0.5, 0.2655], ["H", 0.5, 0.8333, 0.2655], ["H", 0.6667, 0.6667, 0.2655], ["H", 0.6667, 0.1667, 0.2655], ["H", 0.8333, 0.5, 0.2655], ["H", 0.0, 0.8333, 0.2655], ["H", 1.0, 0.3333, 0.2655], ["Al", 0.3127, 0.7595, 0.8304], ["Al", 0.3616, 0.9366, 0.7364], ["Al", 0.7791, 0.3868, 0.8825], ["O", 0.6738, 0.2403, 0.9062], ["O", 0.4495, 0.3389, 0.7606], ["O", 0.5717, 0.7862, 0.7811], ["O", 0.7965, 0.9241, 0.7128], ["O", 0.673, 0.0821, 0.8216], ["O", 0.6433, 0.8474, 0.6596], ["O", 0.4972, 0.0087, 0.9651], ["O", 0.753, 0.0465, 0.9192], ["O", 0.7956, 0.6165, 0.662], ["O", 0.8032, 0.4796, 0.8156], ["Al", 0.8867, 0.4275, 0.7808], ["Al", 0.8172, 0.5782, 0.7412], ["Al", 0.4228, 0.9615, 0.8785], ["Al", 0.7389, 0.0842, 0.8577], ["O", 0.1383, 0.3436, 0.8555], ["O", 0.6506, 0.5507, 0.7133], ["O", 0.1091, 0.7369, 0.7021], ["Al", 0.6791, 0.9691, 0.7921], ["O", 0.4915, 0.3139, 0.6993], ["Al", 0.4532, 0.2735, 0.8723], ["O", 0.6438, 0.3894, 0.8617], ["Al", 0.9645, 0.6215, 0.9375], ["O", 0.5748, 0.5146, 0.9557], ["O", 0.4105, 0.9178, 0.8134], ["O", 0.1192, 0.5035, 0.6981], ["Al", 0.9346, 0.6345, 0.6861], ["O", 0.7446, 0.6895, 0.7574], ["O", 0.4343, 0.0066, 0.9153], ["O", 0.2596, 0.1777, 0.8912], ["O", 0.0334, 0.2182, 0.9096], ["O", 0.6835, 0.3375, 0.658], ["Al", 0.1306, 0.658, 0.886], ["Al", 0.3476, 0.0175, 0.6707], ["Al", 0.4653, 0.4289, 0.7258], ["O", 0.2002, 0.322, 0.6578], ["O", 0.5019, 0.0986, 0.7518], ["O", 0.9573, 0.0038, 0.9578], ["O", 0.1498, 0.7049, 0.8106], ["Al", 0.9627, 0.0457, 0.8177], ["O", 0.1938, 0.8472, 0.9626], ["O", 0.8095, 0.1727, 0.9639], ["O", 0.6835, 0.7987, 0.9591], ["O", 0.0054, 0.246, 0.7058], ["Al", 0.5855, 0.6595, 0.9323], ["O", 0.8901, 0.7059, 0.9601], ["O", 0.9728, 0.9969, 0.6566], ["O", 0.8682, 0.4917, 0.7117], ["O", 0.9859, 0.3909, 0.8093], ["Al", 0.8537, 0.8335, 0.9419], ["Al", 0.1565, 0.7299, 0.7699], ["O", 0.3188, 0.1494, 0.6556], ["O", 0.5679, 0.9347, 0.8706], ["O", 0.418, 0.3745, 0.8457], ["O", 0.4178, 0.5384, 0.7513], ["O", 0.3789, 0.6432, 0.844], ["O", 0.0197, 0.585, 0.6559], ["O", 0.3068, 0.3727, 0.7065], ["O", 0.4531, 0.1125, 0.8583], ["O", 0.9871, 0.3775, 0.7555], ["Al", 0.0779, 0.3347, 0.7848], ["O", 0.8249, 0.1638, 0.6581], ["O", 0.2968, 0.9929, 0.707], ["O", 0.0329, 0.168, 0.7908], ["O", 0.5485, 0.726, 0.7157], ["O", 0.5846, 0.5477, 0.8047], ["Ta", 0.9532, 0.6581, 0.8253], ["Al", 0.6432, 0.4147, 0.9345], ["Al", 0.9969, 0.3751, 0.8481], ["Ta", 0.0669, 0.1197, 0.8774], ["O", 0.651, 0.2969, 0.96], ["O", 0.0026, 0.535, 0.8605], ["Al", 0.46, 0.7137, 0.7497], ["O", 0.8301, 0.2724, 0.8648], ["Al", 0.5167, 0.8085, 0.6855], ["O", 0.4838, 0.6743, 0.9057], ["O", 0.729, 0.0752, 0.7624], ["O", 0.7305, 0.396, 0.761], ["Al", 0.6134, 0.4223, 0.8249], ["O", 0.0216, 0.5172, 0.9578], ["O", 0.8971, 0.0872, 0.8523], ["O", 0.3209, 0.7569, 0.7537], ["O", 0.9721, 0.6094, 0.7683], ["O", 0.3498, 0.6949, 0.665], ["O", 0.1663, 0.5362, 0.9031], ["Al", 0.6919, 0.1906, 0.6714], ["O", 0.7983, 0.9185, 0.8047], ["O", 0.4988, 0.3327, 0.9104], ["Al", 0.6378, 0.4555, 0.6781], ["Al", 0.554, 0.2645, 0.7664], ["O", 0.5437, 0.2508, 0.8059], ["Al", 0.1681, 0.3808, 0.6915], ["Al", 0.1818, 0.6719, 0.6764], ["O", 0.9048, 0.7445, 0.7153], ["Al", 0.3373, 0.9837, 0.9475], ["O", 0.0916, 0.0469, 0.8412], ["Al", 0.8237, 0.7823, 0.8788], ["Al", 0.3564, 0.3073, 0.6744], ["Al", 0.1066, 0.8851, 0.7187], ["Al", 0.9298, 0.1415, 0.9411], ["O", 0.1867, 0.8859, 0.7541], ["O", 0.3073, 0.3951, 0.9339], ["O", 0.3237, 0.1416, 0.9557], ["O", 0.0786, 0.2989, 0.9633], ["O", 0.8103, 0.4959, 0.9161], ["Al", 0.5146, 0.092, 0.8223], ["O", 0.519, 0.0523, 0.6592], ["O", 0.0761, 0.7308, 0.9116], ["Ta", 0.1886, 0.4685, 0.9383], ["O", 0.9543, 0.9447, 0.8966], ["Ta", 0.9484, 0.0567, 0.6929], ["Ta", 0.6495, 0.1199, 0.9358], ["Al", 0.3057, 0.4469, 0.8393], ["Al", 0.4259, 0.4588, 0.783], ["Al", 0.9387, 0.3722, 0.7165], ["O", 0.2371, 0.8516, 0.6549], ["O", 0.0776, 0.0289, 0.7122], ["O", 0.2765, 0.7983, 0.8671], ["Al", 0.3311, 0.2559, 0.9262], ["O", 0.7498, 0.7139, 0.914], ["O", 0.5059, 0.9312, 0.7133], ["Al", 0.7264, 0.741, 0.7205], ["O", 0.4995, 0.4608, 0.6569], ["O", 0.2673, 0.4288, 0.8001], ["O", 0.884, 0.7519, 0.8062], ["O", 0.3128, 0.6194, 0.961], ["O", 0.6862, 0.7665, 0.8581], ["Al", 0.5303, 0.7476, 0.8707], ["Al", 0.7162, 0.7366, 0.7926], ["O", 0.7475, 0.2177, 0.7089], ["O", 0.9148, 0.7094, 0.8613], ["Al", 0.6407, 0.082, 0.7328]]}, "structure_after_r2scan": {"lattice_angstrom": [[9.567, 5.524, 0.0], [-9.567, 5.524, 0.0], [0.0, 0.0, 45.386]], "sites_fractional": [["Ga", 0.0014, 0.5091, 0.6183], ["Ga", 0.1736, 0.8341, 0.6168], ["Ga", 0.9989, 0.9996, 0.6169], ["Ga", 0.1704, 0.3347, 0.618], ["Ga", 0.3414, 0.675, 0.6206], ["Ga", 0.3324, 0.1671, 0.6145], ["Ga", 0.5032, 0.5014, 0.6176], ["Ga", 0.6677, 0.8385, 0.6206], ["Ga", 0.5047, 0.007, 0.6173], ["Ga", 0.6692, 0.3356, 0.6167], ["Ga", 0.8301, 0.6621, 0.6212], ["Ga", 0.8371, 0.1664, 0.618], ["N", 0.1741, 0.6674, 0.6036], ["N", 0.3376, 0.0037, 0.6023], ["N", 0.1649, 0.1671, 0.6028], ["N", 0.3374, 0.5061, 0.6053], ["N", 0.5014, 0.8385, 0.6046], ["N", 0.5019, 0.3341, 0.6028], ["N", 0.6696, 0.6711, 0.6055], ["N", 0.8326, 0.9995, 0.6033], ["N", 0.6716, 0.1704, 0.6033], ["N", 0.834, 0.5025, 0.6035], ["N", 0.0004, 0.8296, 0.6059], ["N", 0.0042, 0.3395, 0.6057], ["Ga", 0.1684, 0.6664, 0.5611], ["Ga", 0.3343, 0.0002, 0.5602], ["Ga", 0.1658, 0.1666, 0.5604], ["Ga", 0.334, 0.5017, 0.5617], ["Ga", 0.4999, 0.8336, 0.5616], ["Ga", 0.5008, 0.3337, 0.5604], ["Ga", 0.668, 0.6681, 0.5621], ["Ga", 0.8322, 0.9994, 0.561], ["Ga", 0.6672, 0.1671, 0.5608], ["Ga", 0.8336, 0.5009, 0.561], ["Ga", 0.9993, 0.8318, 0.5619], ["Ga", 0.0005, 0.3344, 0.5618], ["N", 0.0, 0.5, 0.5469], ["N", 0.1667, 0.8333, 0.5469], ["N", 0.0, 0.0, 0.5469], ["N", 0.1667, 0.3333, 0.5469], ["N", 0.3333, 0.6667, 0.5469], ["N", 0.3333, 0.1667, 0.5469], ["N", 0.5, 0.5, 0.5469], ["N", 0.6667, 0.8333, 0.5469], ["N", 0.5, 0.0, 0.5469], ["N", 0.6667, 0.3333, 0.5469], ["N", 0.8333, 0.6667, 0.5469], ["N", 0.8333, 0.1667, 0.5469], ["Ga", 0.0, 0.5, 0.5037], ["Ga", 0.1667, 0.8333, 0.5037], ["Ga", 0.0, 0.0, 0.5037], ["Ga", 0.1667, 0.3333, 0.5037], ["Ga", 0.3333, 0.6667, 0.5037], ["Ga", 0.3333, 0.1667, 0.5037], ["Ga", 0.5, 0.5, 0.5037], ["Ga", 0.6667, 0.8333, 0.5037], ["Ga", 0.5, 0.0, 0.5037], ["Ga", 0.6667, 0.3333, 0.5037], ["Ga", 0.8333, 0.6667, 0.5037], ["Ga", 0.8333, 0.1667, 0.5037], ["N", 0.1667, 0.6667, 0.4896], ["N", 0.3333, 1.0, 0.4896], ["N", 0.1667, 0.1667, 0.4896], ["N", 0.3333, 0.5, 0.4896], ["N", 0.5, 0.8333, 0.4896], ["N", 0.5, 0.3333, 0.4896], ["N", 0.6667, 0.6667, 0.4896], ["N", 0.8333, 1.0, 0.4896], ["N", 0.6667, 0.1667, 0.4896], ["N", 0.8333, 0.5, 0.4896], ["N", 0.0, 0.8333, 0.4896], ["N", 1.0, 0.3333, 0.4896], ["Ga", 0.1667, 0.6667, 0.4465], ["Ga", 0.3333, 1.0, 0.4465], ["Ga", 0.1667, 0.1667, 0.4465], ["Ga", 0.3333, 0.5, 0.4465], ["Ga", 0.5, 0.8333, 0.4465], ["Ga", 0.5, 0.3333, 0.4465], ["Ga", 0.6667, 0.6667, 0.4465], ["Ga", 0.8333, 1.0, 0.4465], ["Ga", 0.6667, 0.1667, 0.4465], ["Ga", 0.8333, 0.5, 0.4465], ["Ga", 0.0, 0.8333, 0.4465], ["Ga", 1.0, 0.3333, 0.4465], ["N", 0.0, 0.5, 0.4324], ["N", 0.1667, 0.8333, 0.4324], ["N", 0.0, 0.0, 0.4324], ["N", 0.1667, 0.3333, 0.4324], ["N", 0.3333, 0.6667, 0.4324], ["N", 0.3333, 0.1667, 0.4324], ["N", 0.5, 0.5, 0.4324], ["N", 0.6667, 0.8333, 0.4324], ["N", 0.5, 0.0, 0.4324], ["N", 0.6667, 0.3333, 0.4324], ["N", 0.8333, 0.6667, 0.4324], ["N", 0.8333, 0.1667, 0.4324], ["Ga", 0.0, 0.5, 0.3893], ["Ga", 0.1667, 0.8333, 0.3893], ["Ga", 0.0, 0.0, 0.3893], ["Ga", 0.1667, 0.3333, 0.3893], ["Ga", 0.3333, 0.6667, 0.3893], ["Ga", 0.3333, 0.1667, 0.3893], ["Ga", 0.5, 0.5, 0.3893], ["Ga", 0.6667, 0.8333, 0.3893], ["Ga", 0.5, 0.0, 0.3893], ["Ga", 0.6667, 0.3333, 0.3893], ["Ga", 0.8333, 0.6667, 0.3893], ["Ga", 0.8333, 0.1667, 0.3893], ["N", 0.1667, 0.6667, 0.3752], ["N", 0.3333, 1.0, 0.3752], ["N", 0.1667, 0.1667, 0.3752], ["N", 0.3333, 0.5, 0.3752], ["N", 0.5, 0.8333, 0.3752], ["N", 0.5, 0.3333, 0.3752], ["N", 0.6667, 0.6667, 0.3752], ["N", 0.8333, 1.0, 0.3752], ["N", 0.6667, 0.1667, 0.3752], ["N", 0.8333, 0.5, 0.3752], ["N", 0.0, 0.8333, 0.3752], ["N", 1.0, 0.3333, 0.3752], ["H", 0.3333, 1.0, 0.3527], ["H", 0.1667, 0.1667, 0.3527], ["H", 0.3333, 0.5, 0.3527], ["H", 0.5, 0.8333, 0.3527], ["H", 0.6667, 0.6667, 0.3527], ["H", 0.6667, 0.1667, 0.3527], ["H", 0.8333, 0.5, 0.3527], ["H", 0.0, 0.8333, 0.3527], ["H", 1.0, 0.3333, 0.3527], ["Ga", 1.0, 0.499, 0.9985], ["Ga", 0.1653, 0.8316, 0.0012], ["Ga", 0.9934, 0.9981, 0.9988], ["Ga", 0.1556, 0.3265, 0.0012], ["Ga", 0.329, 0.6609, 0.0005], ["Ga", 0.3294, 0.1629, 0.9987], ["Ga", 0.5065, 0.4986, 0.9973], ["Ga", 0.6667, 0.8287, 0.9986], ["Ga", 0.4974, 0.9962, 0.0054], ["Ga", 0.6626, 0.3253, 0.9997], ["Ga", 0.8371, 0.6684, 0.9993], ["Ga", 0.8294, 0.1697, 0.004], ["N", 0.1649, 0.6638, 0.0147], ["N", 0.331, 0.0015, 0.0156], ["N", 0.1627, 0.1624, 0.0128], ["N", 0.3337, 0.492, 0.0126], ["N", 0.499, 0.8261, 0.0138], ["N", 0.4964, 0.3297, 0.0126], ["N", 0.668, 0.6635, 0.0137], ["N", 0.8285, 0.9985, 0.0142], ["N", 0.6624, 0.1652, 0.0168], ["N", 0.8308, 0.4973, 0.0124], ["N", 0.999, 0.836, 0.0143], ["N", 0.9966, 0.336, 0.0162], ["Ga", 0.1662, 0.666, 0.0572], ["Ga", 0.3321, 0.0006, 0.0579], ["Ga", 0.1661, 0.1656, 0.0567], ["Ga", 0.3342, 0.4986, 0.0564], ["Ga", 0.5003, 0.8312, 0.0573], ["Ga", 0.4993, 0.3331, 0.0564], ["Ga", 0.6669, 0.6659, 0.0567], ["Ga", 0.8326, 0.9989, 0.0572], ["Ga", 0.6666, 0.1676, 0.0588], ["Ga", 0.8335, 0.4999, 0.0563], ["Ga", 0.9997, 0.8339, 0.0571], ["Ga", 0.0, 0.3349, 0.0582], ["N", 0.0, 0.5, 0.0713], ["N", 0.1667, 0.8333, 0.0713], ["N", 0.0, 0.0, 0.0713], ["N", 0.1667, 0.3333, 0.0713], ["N", 0.3333, 0.6667, 0.0713], ["N", 0.3333, 0.1667, 0.0713], ["N", 0.5, 0.5, 0.0713], ["N", 0.6667, 0.8333, 0.0713], ["N", 0.5, 0.0, 0.0713], ["N", 0.6667, 0.3333, 0.0713], ["N", 0.8333, 0.6667, 0.0713], ["N", 0.8333, 0.1667, 0.0713], ["Ga", 0.0, 0.5, 0.1144], ["Ga", 0.1667, 0.8333, 0.1144], ["Ga", 0.0, 0.0, 0.1144], ["Ga", 0.1667, 0.3333, 0.1144], ["Ga", 0.3333, 0.6667, 0.1144], ["Ga", 0.3333, 0.1667, 0.1144], ["Ga", 0.5, 0.5, 0.1144], ["Ga", 0.6667, 0.8333, 0.1144], ["Ga", 0.5, 0.0, 0.1144], ["Ga", 0.6667, 0.3333, 0.1144], ["Ga", 0.8333, 0.6667, 0.1144], ["Ga", 0.8333, 0.1667, 0.1144], ["N", 0.1667, 0.6667, 0.1286], ["N", 0.3333, 1.0, 0.1286], ["N", 0.1667, 0.1667, 0.1286], ["N", 0.3333, 0.5, 0.1286], ["N", 0.5, 0.8333, 0.1286], ["N", 0.5, 0.3333, 0.1286], ["N", 0.6667, 0.6667, 0.1286], ["N", 0.8333, 1.0, 0.1286], ["N", 0.6667, 0.1667, 0.1286], ["N", 0.8333, 0.5, 0.1286], ["N", 0.0, 0.8333, 0.1286], ["N", 1.0, 0.3333, 0.1286], ["Ga", 0.1667, 0.6667, 0.1717], ["Ga", 0.3333, 1.0, 0.1717], ["Ga", 0.1667, 0.1667, 0.1717], ["Ga", 0.3333, 0.5, 0.1717], ["Ga", 0.5, 0.8333, 0.1717], ["Ga", 0.5, 0.3333, 0.1717], ["Ga", 0.6667, 0.6667, 0.1717], ["Ga", 0.8333, 1.0, 0.1717], ["Ga", 0.6667, 0.1667, 0.1717], ["Ga", 0.8333, 0.5, 0.1717], ["Ga", 0.0, 0.8333, 0.1717], ["Ga", 1.0, 0.3333, 0.1717], ["N", 0.0, 0.5, 0.1858], ["N", 0.1667, 0.8333, 0.1858], ["N", 0.0, 0.0, 0.1858], ["N", 0.1667, 0.3333, 0.1858], ["N", 0.3333, 0.6667, 0.1858], ["N", 0.3333, 0.1667, 0.1858], ["N", 0.5, 0.5, 0.1858], ["N", 0.6667, 0.8333, 0.1858], ["N", 0.5, 0.0, 0.1858], ["N", 0.6667, 0.3333, 0.1858], ["N", 0.8333, 0.6667, 0.1858], ["N", 0.8333, 0.1667, 0.1858], ["Ga", 0.0, 0.5, 0.2289], ["Ga", 0.1667, 0.8333, 0.2289], ["Ga", 0.0, 0.0, 0.2289], ["Ga", 0.1667, 0.3333, 0.2289], ["Ga", 0.3333, 0.6667, 0.2289], ["Ga", 0.3333, 0.1667, 0.2289], ["Ga", 0.5, 0.5, 0.2289], ["Ga", 0.6667, 0.8333, 0.2289], ["Ga", 0.5, 0.0, 0.2289], ["Ga", 0.6667, 0.3333, 0.2289], ["Ga", 0.8333, 0.6667, 0.2289], ["Ga", 0.8333, 0.1667, 0.2289], ["N", 0.1667, 0.6667, 0.243], ["N", 0.3333, 1.0, 0.243], ["N", 0.1667, 0.1667, 0.243], ["N", 0.3333, 0.5, 0.243], ["N", 0.5, 0.8333, 0.243], ["N", 0.5, 0.3333, 0.243], ["N", 0.6667, 0.6667, 0.243], ["N", 0.8333, 1.0, 0.243], ["N", 0.6667, 0.1667, 0.243], ["N", 0.8333, 0.5, 0.243], ["N", 0.0, 0.8333, 0.243], ["N", 1.0, 0.3333, 0.243], ["H", 0.3333, 1.0, 0.2655], ["H", 0.1667, 0.1667, 0.2655], ["H", 0.3333, 0.5, 0.2655], ["H", 0.5, 0.8333, 0.2655], ["H", 0.6667, 0.6667, 0.2655], ["H", 0.6667, 0.1667, 0.2655], ["H", 0.8333, 0.5, 0.2655], ["H", 0.0, 0.8333, 0.2655], ["H", 1.0, 0.3333, 0.2655], ["Al", 0.3092, 0.7591, 0.8303], ["Al", 0.3595, 0.9358, 0.7359], ["Al", 0.76, 0.3732, 0.8834], ["O", 0.66, 0.2211, 0.9045], ["O", 0.4472, 0.3355, 0.7606], ["O", 0.5651, 0.7779, 0.782], ["O", 0.795, 0.9221, 0.7122], ["O", 0.6738, 0.0868, 0.8218], ["O", 0.64, 0.8428, 0.6594], ["O", 0.4899, 0.0041, 0.9653], ["O", 0.7446, 0.0373, 0.9216], ["O", 0.7958, 0.6159, 0.6618], ["O", 0.8055, 0.4798, 0.8154], ["Al", 0.8874, 0.4269, 0.7805], ["Al", 0.8171, 0.5776, 0.7413], ["Al", 0.4221, 0.964, 0.8787], ["Al", 0.7364, 0.0897, 0.858], ["O", 0.1312, 0.3409, 0.8555], ["O", 0.6491, 0.5504, 0.7133], ["O", 0.1082, 0.7374, 0.7016], ["Al", 0.6673, 0.961, 0.7933], ["O", 0.4914, 0.3131, 0.6993], ["Al", 0.4445, 0.2709, 0.8715], ["O", 0.6355, 0.3845, 0.8612], ["Al", 0.9564, 0.6142, 0.9367], ["O", 0.5621, 0.5104, 0.956], ["O", 0.4167, 0.9154, 0.8129], ["O", 0.1188, 0.5038, 0.6984], ["Al", 0.934, 0.6334, 0.6862], ["O", 0.7439, 0.6882, 0.7577], ["O", 0.425, 0.0021, 0.9156], ["O", 0.2484, 0.1676, 0.8917], ["O", 0.0198, 0.2068, 0.9098], ["O", 0.6845, 0.3378, 0.658], ["Al", 0.133, 0.6608, 0.8858], ["Al", 0.3474, 0.0174, 0.6706], ["Al", 0.4646, 0.4277, 0.7261], ["O", 0.2006, 0.3229, 0.6577], ["O", 0.5005, 0.0977, 0.7511], ["O", 0.9519, 0.9996, 0.958], ["O", 0.1514, 0.7126, 0.8096], ["Al", 0.9532, 0.0389, 0.8189], ["O", 0.1871, 0.8446, 0.9622], ["O", 0.8082, 0.1792, 0.9639], ["O", 0.6806, 0.7976, 0.9586], ["O", 0.0043, 0.2461, 0.7052], ["Al", 0.5751, 0.6585, 0.9327], ["O", 0.8839, 0.701, 0.959], ["O", 0.9701, 0.9946, 0.6563], ["O", 0.8662, 0.4898, 0.7114], ["O", 0.9831, 0.3884, 0.809], ["Al", 0.8511, 0.8319, 0.9393], ["Al", 0.1559, 0.7301, 0.7694], ["O", 0.3187, 0.1496, 0.6554], ["O", 0.5676, 0.9381, 0.8709], ["O", 0.4052, 0.3693, 0.8463], ["O", 0.4157, 0.5346, 0.7516], ["O", 0.3727, 0.6419, 0.8442], ["O", 0.0204, 0.5844, 0.6557], ["O", 0.3075, 0.3737, 0.7064], ["O", 0.4465, 0.1105, 0.8578], ["O", 0.9842, 0.3719, 0.7555], ["Al", 0.0732, 0.3285, 0.7853], ["O", 0.8218, 0.1617, 0.6579], ["O", 0.2951, 0.993, 0.7067], ["O", 0.0279, 0.162, 0.7924], ["O", 0.5477, 0.7264, 0.7164], ["O", 0.5829, 0.5421, 0.8047], ["Ta", 0.9538, 0.6586, 0.8254], ["Al", 0.6332, 0.4163, 0.9348], ["Al", 0.9994, 0.3826, 0.8479], ["Ta", 0.0525, 0.1035, 0.8792], ["O", 0.6431, 0.2947, 0.9593], ["O", 0.0269, 0.5517, 0.8569], ["Al", 0.4569, 0.7091, 0.7503], ["O", 0.8323, 0.2814, 0.8647], ["Al", 0.5156, 0.8066, 0.6858], ["O", 0.4756, 0.6777, 0.9062], ["O", 0.7188, 0.0611, 0.7626], ["O", 0.7298, 0.3947, 0.761], ["Al", 0.6185, 0.4204, 0.8239], ["O", 0.0181, 0.5151, 0.9576], ["O", 0.889, 0.0808, 0.8543], ["O", 0.3194, 0.7555, 0.753], ["O", 0.9723, 0.6075, 0.7675], ["O", 0.3487, 0.6936, 0.6648], ["O", 0.1566, 0.5319, 0.9036], ["Al", 0.6904, 0.1897, 0.6718], ["O", 0.7887, 0.9131, 0.8062], ["O", 0.4922, 0.3284, 0.91], ["Al", 0.638, 0.4551, 0.6783], ["Al", 0.5532, 0.2629, 0.766], ["O", 0.5433, 0.2491, 0.8056], ["Al", 0.1681, 0.3812, 0.6916], ["Al", 0.1815, 0.6716, 0.6765], ["O", 0.9037, 0.7434, 0.7154], ["Al", 0.3308, 0.982, 0.9476], ["O", 0.074, 0.0286, 0.8432], ["Al", 0.8082, 0.7656, 0.8792], ["Al", 0.3564, 0.3069, 0.6746], ["Al", 0.105, 0.8852, 0.7185], ["Al", 0.9226, 0.1373, 0.942], ["O", 0.1853, 0.8855, 0.7536], ["O", 0.3001, 0.3929, 0.9316], ["O", 0.3192, 0.1409, 0.9559], ["O", 0.0778, 0.297, 0.963], ["O", 0.7995, 0.4839, 0.916], ["Al", 0.5121, 0.0905, 0.8221], ["O", 0.5185, 0.0544, 0.6587], ["O", 0.0656, 0.724, 0.9107], ["Ta", 0.1856, 0.469, 0.9385], ["O", 0.9373, 0.9259, 0.8997], ["Ta", 0.9463, 0.0558, 0.6925], ["Ta", 0.6417, 0.1143, 0.9363], ["Al", 0.2979, 0.4437, 0.8397], ["Al", 0.422, 0.4539, 0.7834], ["Al", 0.9381, 0.3711, 0.7166], ["O", 0.2383, 0.8518, 0.6546], ["O", 0.0764, 0.0289, 0.7116], ["O", 0.2778, 0.8024, 0.8671], ["Al", 0.324, 0.2522, 0.9258], ["O", 0.7336, 0.6961, 0.9141], ["O", 0.5036, 0.9317, 0.7121], ["Al", 0.7257, 0.7405, 0.721], ["O", 0.4997, 0.4586, 0.6567], ["O", 0.2625, 0.4244, 0.8002], ["O", 0.8835, 0.7515, 0.8061], ["O", 0.3143, 0.62, 0.9608], ["O", 0.6756, 0.7582, 0.8584], ["Al", 0.5235, 0.7472, 0.871], ["Al", 0.7123, 0.7332, 0.7931], ["O", 0.7461, 0.215, 0.7092], ["O", 0.9006, 0.696, 0.8615], ["Al", 0.6382, 0.0776, 0.7329]]}, "definitions": "The barrier for holes is the channel's valence edge less the insulator's, and that for electrons is the insulator's conduction edge less the channel's. By our own rule, the glass's valence edge passes over one filled level for every 20 anions, which in oxides usually puts it 0.2 to 0.7 eV under the highest, and with nitrogen can put it further. Its conduction edge passes over up to as many empty levels that are spread over fewer than ten atoms.", "run_times": ["r²SCAN and HSE06 on the channel's crystal (4 atoms): 11 s on 16 vCPUs (Intel Xeon).", "melt, quench and vibrations of the glass with PET-MAD, 6 runs (120 atoms): 1,662 to 2,682 s each on 4 vCPUs (AMD EPYC).", "r²SCAN relaxation of the glass in the DFT code, 6 runs (120 atoms): 97 to 299 s each on 16 vCPUs (AMD EPYC, Intel Xeon).", "levels of the glass in the DFT code, once with HSE06 and twice with dielectric-dependent PBE0, 6 runs (120 atoms): 149 to 371 s each on 16 vCPUs (AMD EPYC, Intel Xeon).", "melt and quench of the insulator on the channel with PET-MAD, 10 runs (302 atoms): 1,329 to 1,986 s each on 16 vCPUs (AMD EPYC).", "r²SCAN relaxation of the stack in the DFT code, 10 runs (392 atoms): 284 to 686 s each on 16 vCPUs (AMD EPYC, Intel Xeon)."]}